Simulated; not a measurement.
{"material": "amorphous Be₀.₉Si₀.₁O₁.₁ on monolayer WS₂", "family": "amorphous insulators on monolayer channels", "design": {"channel": "WS2", "host": "Be", "guest": "Si", "share": 0.1, "nitrogen": 0}, "what": "one periodic stack of amorphous Be₀.₉Si₀.₁O₁.₁ and monolayer WS₂, with two interfaces", "formula": "Be68W12H8O88S24Si8", "method": "A stack is periodic, with one perfect trigonal prismatic sheet of 12 formula units between the two faces of a film of the insulator. The film was melted and quenched alone by the learned potential PET-MAD, with every mass set to 25 u, and four hydrogens on each face, which extra anions balance (two H₂O in an oxide). Restraints kept it within 21 Å, the anions apart, and each hydrogen on an anion near its face. That potential, with D3's dispersion, laid the sheet on the film and set the stack's height. Then r²SCAN+rVV10 relaxed its atoms for up to about eight steps at Γ, and r²SCAN at one other k-point lined up the sheet and the film's middle by the potentials at their atoms. The insulator's edges are medians over 6 cells of the glass alone, which PET-MAD quenched and r²SCAN relaxed. They are from PBE0 with 1/ε∞ of exact exchange, in one snapshot of PET-MAD's zero-point and 300 K vibrations. The sheet is cut from the 2H crystal, as r²SCAN+rVV10 relaxes that. Its edges are the free sheet's in HSE06, each moved as spin–orbit coupling moves r²SCAN's. The code is our DFT code, but for the crystal, the spin–orbit shifts and the glass's ε∞, which are VASP's.", "check_against_measurements": {"summary": "This method failed its check, against 20 barriers for holes by photoemission on MoS₂ and WS₂ of one or more layers. A change of insulator was 1.31 eV off (root mean square), where 0.5 was allowed and predicting no change gives 1.28. The values were 1.0 eV off, and the worst, one each of TiO₂ and ZnO, 2.5 eV. Three changes of channel on silica were 0.95 eV off, against 0.57. Six conduction edges by internal photoemission were from 0.4 eV too low to 1.4 eV too high. These figures are from before hydrogen was tethered to the anions in the melt. The channel's gap, which the barrier for electrons subtracts, is unchecked, as are the density, the permittivity and the bonds.", "properties": {}}, "caveats": ["The barriers rest on the dipoles of the film's faces, which the potential and the assumed amount of hydrogen set, and the standard errors leave that out. The potential feels no long-range field, and nothing keeps a film unpolarised. So a stack's barriers are for the film's middle, between faces whose own can differ by 2 eV. An insulator that is grown on a sheet may meet it quite differently, and its screening of the sheet's gap isn't included.", "A stack has a gap if r²SCAN gives it over 0.3 eV at its one k-point. The others are averaged in, and the mean is unsound if they are the majority.", "By our own rule, a cell is partly crystallised if its cations' strongest Bragg peak is over half a perfect crystal's. Glassy ones have 0.15 to 0.4 of it, and some lie between.", "The hybrid's gaps of these glasses can miss those of real films by about 2 eV either way. Silica's is 9.9 eV against a measured 8.9 (Afanas'ev and Stesmans, 2000).", "The quick quench leaves defects in some films, such as molecules of water, or silicon with under four anions."], "this_stack": {"electron_barrier_ev": 3.486, "hole_barrier_ev": 2.908, "r2scan_gap_at_one_k_point_ev": 2.192}, "mean_of_all_stacks": {"electron_barrier_ev": 3.267, "hole_barrier_ev": 3.126, "percent_with_a_gap": 100.0}, "partly_crystallised": false, "strongest_bragg_peak_of_the_cations": 0.179, "closest_pair_across_without_hydrogen": {"atoms": "S–O", "angstrom": 2.8}, "hydrogens_on_no_anion": 0, "oxygens_with_two_or_more_hydrogens": 0, "silicons_with_under_four_anions": 0, "quench_ps": 15.0, "structure_from_learned_potential": {"lattice_angstrom": [[10.97, 0.0, 0.0], [-5.485, 9.5, 0.0], [0.0, 0.0, 23.141]], "sites_fractional": [["W", 0.154, 0.6616, 0.0637], ["S", 0.8198, 0.3271, 0.9962], ["S", 0.8209, 0.3269, 0.1307], ["W", 0.3204, 0.9936, 0.0638], ["S", 0.9873, 0.6609, 0.996], ["S", 0.9874, 0.6615, 0.1316], ["W", 0.1547, 0.1616, 0.0628], ["S", 0.8201, 0.8268, 0.9962], ["S", 0.822, 0.8301, 0.1318], ["W", 0.3213, 0.4944, 0.0636], ["S", 0.9877, 0.1615, 0.995], ["S", 0.9871, 0.16, 0.1296], ["W", 0.4866, 0.8271, 0.0638], ["S", 0.1543, 0.495, 0.9958], ["S", 0.1535, 0.4937, 0.1305], ["W", 0.4857, 0.3263, 0.0639], ["S", 0.1545, 0.9942, 0.9957], ["S", 0.1544, 0.9957, 0.131], ["W", 0.6538, 0.6642, 0.0651], ["S", 0.3225, 0.3292, 0.9955], ["S", 0.3201, 0.3272, 0.1312], ["W", 0.8203, 0.9939, 0.0628], ["S", 0.4878, 0.6616, 0.9965], ["S", 0.4861, 0.6613, 0.1323], ["W", 0.6535, 0.1598, 0.0636], ["S", 0.3207, 0.8274, 0.9958], ["S", 0.3206, 0.8279, 0.1316], ["W", 0.8228, 0.4951, 0.0639], ["S", 0.4869, 0.1598, 0.9965], ["S", 0.4877, 0.1608, 0.1313], ["W", 0.9875, 0.8278, 0.0637], ["S", 0.6555, 0.499, 0.9992], ["S", 0.6534, 0.4934, 0.1301], ["W", 0.9873, 0.3273, 0.0627], ["S", 0.653, 0.9937, 0.9955], ["S", 0.6539, 0.9938, 0.1306], ["Be", 0.3416, 0.6049, 0.6936], ["O", 0.6827, 0.0898, 0.7544], ["Be", 0.5497, 0.7329, 0.8462], ["O", 0.4443, 0.851, 0.5524], ["Be", 0.3295, 0.8631, 0.7003], ["Be", 0.7641, 0.5326, 0.391], ["O", 0.0806, 0.8408, 0.3997], ["Be", 0.0473, 0.8374, 0.8436], ["Si", 0.5947, 0.0114, 0.2876], ["O", 0.4508, 0.4392, 0.2861], ["O", 0.3549, 0.5941, 0.5155], ["O", 0.6513, 0.852, 0.6156], ["O", 0.7417, 0.6624, 0.4263], ["Si", 0.1243, 0.2562, 0.5882], ["O", 0.4984, 0.0195, 0.4656], ["Be", 0.8131, 0.8323, 0.81], ["Be", 0.4002, 0.439, 0.645], ["Be", 0.8203, 0.5199, 0.2882], ["O", 0.6818, 0.8552, 0.8099], ["O", 0.8737, 0.8704, 0.5744], ["O", 0.229, 0.4324, 0.865], ["Be", 0.236, 0.0532, 0.5822], ["O", 0.4509, 0.4955, 0.4279], ["Be", 0.4097, 0.2509, 0.7858], ["Be", 0.391, 0.7976, 0.8025], ["Si", 0.8634, 0.2675, 0.2749], ["O", 0.1271, 0.6406, 0.3652], ["O", 0.628, 0.132, 0.5544], ["O", 0.912, 0.2008, 0.3281], ["Be", 0.7485, 0.469, 0.8637], ["O", 0.8882, 0.0797, 0.7375], ["O", 0.7184, 0.5459, 0.8172], ["O", 0.981, 0.7942, 0.6641], ["Be", 0.0301, 0.3109, 0.4707], ["O", 0.9318, 0.6291, 0.5193], ["Be", 0.5713, 0.5162, 0.8204], ["O", 0.7848, 0.5956, 0.6166], ["Be", 0.261, 0.6264, 0.3528], ["Be", 0.7509, 0.8951, 0.5673], ["O", 0.7703, 0.4559, 0.4472], ["O", 0.9656, 0.5393, 0.6409], ["O", 0.9019, 0.1684, 0.4403], ["O", 0.7255, 0.1332, 0.2492], ["Be", 0.4696, 0.3325, 0.3254], ["O", 0.0362, 0.2959, 0.5417], ["O", 0.1355, 0.1159, 0.3868], ["Si", 0.8561, 0.0075, 0.4609], ["Be", 0.5744, 0.9925, 0.5198], ["Be", 0.8695, 0.7626, 0.6152], ["Be", 0.2386, 0.8838, 0.4263], ["Be", 0.371, 0.4613, 0.8533], ["O", 0.3675, 0.2366, 0.7214], ["Be", 0.5174, 0.1377, 0.5939], ["O", 0.9278, 0.3215, 0.7173], ["O", 0.4547, 0.9469, 0.8199], ["Be", 0.2474, 0.0549, 0.7112], ["O", 0.1024, 0.8072, 0.2852], ["O", 0.9287, 0.8795, 0.8585], ["Be", 0.319, 0.3617, 0.7439], ["O", 0.0958, 0.0238, 0.7374], ["Be", 0.9806, 0.875, 0.7209], ["Be", 0.1741, 0.2678, 0.3943], ["Be", 0.5166, 0.7238, 0.3069], ["O", 0.1989, 0.338, 0.3333], ["Be", 0.8539, 0.6371, 0.7783], ["O", 0.9836, 0.9771, 0.4767], ["O", 0.0275, 0.4633, 0.4696], ["O", 0.2788, 0.3985, 0.5975], ["O", 0.3888, 0.4939, 0.7045], ["O", 0.8465, 0.4009, 0.2796], ["O", 0.362, 0.1743, 0.3252], ["O", 0.8603, 0.3879, 0.5538], ["O", 0.6161, 0.4511, 0.3561], ["Si", 0.4971, 0.8295, 0.6173], ["O", 0.2047, 0.9328, 0.8551], ["Be", 0.8924, 0.1789, 0.6761], ["Be", 0.3419, 0.9934, 0.8073], ["Be", 0.3321, 0.4625, 0.3062], ["Be", 0.2984, 0.5493, 0.5802], ["Be", 0.3812, 0.0435, 0.3237], ["O", 0.3385, 0.7277, 0.7425], ["Si", 0.3278, 0.5094, 0.4552], ["O", 0.6467, 0.4992, 0.5248], ["O", 0.6186, 0.6816, 0.3409], ["Be", 0.1002, 0.384, 0.8251], ["O", 0.4004, 0.7152, 0.8537], ["Be", 0.6347, 0.494, 0.5908], ["Be", 0.8896, 0.4688, 0.4888], ["O", 0.2857, 0.6056, 0.4159], ["O", 0.3559, 0.9375, 0.3753], ["Be", 0.6188, 0.3864, 0.4789], ["O", 0.4286, 0.1593, 0.8271], ["Be", 0.5978, 0.0703, 0.8108], ["O", 0.2541, 0.0168, 0.4602], ["Be", 0.0648, 0.2374, 0.2957], ["O", 0.9952, 0.695, 0.8184], ["O", 0.8755, 0.4501, 0.8686], ["O", 0.1655, 0.578, 0.5724], ["Be", 0.7366, 0.7778, 0.386], ["O", 0.3944, 0.662, 0.6299], ["Be", 0.8083, 0.099, 0.3765], ["O", 0.3001, 0.9601, 0.7421], ["Be", 0.4826, 0.274, 0.6716], ["O", 0.103, 0.5273, 0.802], ["Be", 0.1103, 0.9994, 0.4303], ["Be", 0.6086, 0.5488, 0.3011], ["O", 0.1688, 0.5235, 0.6904], ["Be", 0.0527, 0.1334, 0.7439], ["Be", 0.0197, 0.9587, 0.5442], ["O", 0.9345, 0.2597, 0.8286], ["O", 0.3548, 0.6147, 0.3074], ["O", 0.7289, 0.57, 0.2564], ["Be", 0.8319, 0.2939, 0.8589], ["Be", 0.8952, 0.6225, 0.6721], ["O", 0.8518, 0.7785, 0.7572], ["O", 0.5826, 0.8628, 0.2778], ["O", 0.2025, 0.7482, 0.4783], ["O", 0.4903, 0.9319, 0.6666], ["Be", 0.7811, 0.5999, 0.4864], ["Be", 0.8814, 0.5336, 0.5835], ["Be", 0.7352, 0.9796, 0.7634], ["O", 0.418, 0.3899, 0.8044], ["Be", 0.3014, 0.7158, 0.525], ["O", 0.4961, 0.2579, 0.4572], ["Be", 0.555, 0.2175, 0.8665], ["O", 0.8843, 0.615, 0.3436], ["Be", 0.0913, 0.3598, 0.7036], ["O", 0.7904, 0.9352, 0.3974], ["O", 0.0468, 0.2375, 0.6502], ["Be", 0.1427, 0.8632, 0.635], ["Be", 0.6225, 0.0951, 0.6789], ["Be", 0.8651, 0.2082, 0.7677], ["O", 0.2104, 0.7732, 0.6531], ["O", 0.8581, 0.5388, 0.7293], ["O", 0.6409, 0.0551, 0.3596], ["O", 0.5113, 0.3991, 0.6306], ["O", 0.4589, 0.0234, 0.2742], ["O", 0.1053, 0.1234, 0.2742], ["Be", 0.2071, 0.1421, 0.3268], ["Be", 0.7679, 0.228, 0.5837], ["O", 0.3905, 0.1114, 0.5547], ["O", 0.2359, 0.025, 0.6457], ["O", 0.7671, 0.1518, 0.6402], ["Be", 0.5839, 0.5604, 0.3948], ["O", 0.6089, 0.361, 0.8971], ["Be", 0.0866, 0.7591, 0.519], ["Be", 0.9109, 0.4495, 0.7008], ["O", 0.1518, 0.2986, 0.7532], ["O", 0.5283, 0.5898, 0.8648], ["Be", 0.1863, 0.6016, 0.7498], ["Si", 0.0507, 0.7302, 0.3482], ["O", 0.0168, 0.3103, 0.2425], ["O", 0.1873, 0.3491, 0.4507], ["O", 0.7311, 0.9595, 0.5093], ["O", 0.1158, 0.8837, 0.5588], ["O", 0.1348, 0.1223, 0.5661], ["O", 0.5565, 0.1916, 0.6567], ["Be", 0.0337, 0.4414, 0.5439], ["Si", 0.4131, 0.1072, 0.4848], ["Be", 0.5062, 0.0018, 0.3998], ["Be", 0.1348, 0.6135, 0.6385], ["O", 0.672, 0.184, 0.8581], ["Be", 0.0002, 0.562, 0.8314], ["Be", 0.1454, 0.6067, 0.4367], ["H", 0.1876, 0.8176, 0.2685], ["H", 0.6944, 0.5357, 0.2179], ["H", 0.0605, 0.3712, 0.2094], ["H", 0.0458, 0.0352, 0.2557], ["H", 0.2323, 0.0049, 0.8838], ["H", 0.5446, 0.3925, 0.9073], ["H", 0.3248, 0.6162, 0.8614], ["H", 0.9269, 0.9261, 0.8932]]}, "structure_after_r2scan": {"lattice_angstrom": [[10.97, 0.0, 0.0], [-5.485, 9.5, 0.0], [0.0, 0.0, 23.141]], "sites_fractional": [["W", 0.0761, 0.6446, 0.0641], ["S", 0.7443, 0.31, 0.9984], ["S", 0.7429, 0.3099, 0.1332], ["W", 0.2431, 0.9767, 0.0646], ["S", 0.908, 0.6431, 0.9964], ["S", 0.9108, 0.6447, 0.1324], ["W", 0.0759, 0.1437, 0.0644], ["S", 0.7411, 0.8092, 0.9969], ["S", 0.7435, 0.8118, 0.1333], ["W", 0.2437, 0.4768, 0.0648], ["S", 0.9089, 0.1433, 0.9964], ["S", 0.9079, 0.1406, 0.1317], ["W", 0.4085, 0.8098, 0.0646], ["S", 0.0768, 0.4764, 0.9969], ["S", 0.0771, 0.479, 0.1316], ["W", 0.4077, 0.3087, 0.0657], ["S", 0.0759, 0.9767, 0.9969], ["S", 0.076, 0.9768, 0.1322], ["W", 0.5754, 0.6457, 0.0662], ["S", 0.2433, 0.3102, 0.9969], ["S", 0.2414, 0.3093, 0.1331], ["W", 0.7417, 0.9761, 0.0644], ["S", 0.4095, 0.6434, 0.9971], ["S", 0.4081, 0.6442, 0.1335], ["W", 0.5761, 0.1433, 0.0652], ["S", 0.2429, 0.8104, 0.9962], ["S", 0.2423, 0.8102, 0.1325], ["W", 0.7435, 0.4769, 0.0653], ["S", 0.4099, 0.144, 0.9971], ["S", 0.4089, 0.1422, 0.1332], ["W", 0.9083, 0.8098, 0.0646], ["S", 0.5747, 0.4795, 0.0001], ["S", 0.5751, 0.4766, 0.1328], ["W", 0.9096, 0.3094, 0.0651], ["S", 0.575, 0.9766, 0.9966], ["S", 0.5752, 0.9757, 0.1324], ["Be", 0.3582, 0.6097, 0.6939], ["O", 0.7012, 0.0987, 0.7556], ["Be", 0.5679, 0.7422, 0.8473], ["O", 0.4617, 0.8554, 0.5523], ["Be", 0.3467, 0.8685, 0.7005], ["Be", 0.7795, 0.5314, 0.3899], ["O", 0.0961, 0.8418, 0.3972], ["Be", 0.0649, 0.848, 0.8431], ["Si", 0.6104, 0.01, 0.2864], ["O", 0.4595, 0.4346, 0.2883], ["O", 0.3716, 0.5982, 0.5154], ["O", 0.6681, 0.856, 0.6156], ["O", 0.7577, 0.6627, 0.4256], ["Si", 0.1395, 0.2589, 0.5883], ["O", 0.5131, 0.02, 0.4648], ["Be", 0.8288, 0.8387, 0.8093], ["Be", 0.416, 0.4437, 0.6444], ["Be", 0.8352, 0.5179, 0.286], ["O", 0.698, 0.8622, 0.8099], ["O", 0.8898, 0.8738, 0.5737], ["O", 0.2456, 0.436, 0.8664], ["Be", 0.2523, 0.0569, 0.5818], ["O", 0.4655, 0.4968, 0.4272], ["Be", 0.4304, 0.2604, 0.7849], ["Be", 0.4085, 0.8042, 0.8034], ["Si", 0.8786, 0.2654, 0.274], ["O", 0.1397, 0.6384, 0.3652], ["O", 0.645, 0.1366, 0.5534], ["O", 0.9244, 0.1979, 0.3275], ["Be", 0.7666, 0.4756, 0.8661], ["O", 0.9046, 0.0843, 0.7377], ["O", 0.735, 0.5489, 0.8184], ["O", 0.9968, 0.798, 0.6639], ["Be", 0.0452, 0.3121, 0.471], ["O", 0.9477, 0.6323, 0.5184], ["Be", 0.5896, 0.5246, 0.8202], ["O", 0.8007, 0.5993, 0.616], ["Be", 0.2751, 0.626, 0.3528], ["Be", 0.7675, 0.899, 0.5671], ["O", 0.7874, 0.4553, 0.446], ["O", 0.9823, 0.5441, 0.6408], ["O", 0.9184, 0.1701, 0.4396], ["O", 0.7394, 0.1337, 0.2479], ["Be", 0.4812, 0.3284, 0.3267], ["O", 0.0492, 0.2968, 0.5422], ["O", 0.1532, 0.1214, 0.3868], ["Si", 0.8718, 0.0092, 0.4604], ["Be", 0.5911, 0.9963, 0.5193], ["Be", 0.8861, 0.7667, 0.6149], ["Be", 0.2535, 0.8836, 0.4249], ["Be", 0.3878, 0.4683, 0.8527], ["O", 0.3843, 0.2421, 0.7208], ["Be", 0.5337, 0.1427, 0.5924], ["O", 0.9454, 0.3265, 0.7175], ["O", 0.4721, 0.9542, 0.8198], ["Be", 0.2632, 0.0587, 0.7111], ["O", 0.1176, 0.8006, 0.2829], ["O", 0.9459, 0.8894, 0.8575], ["Be", 0.3354, 0.3668, 0.7435], ["O", 0.1109, 0.0265, 0.7372], ["Be", 0.9942, 0.8781, 0.7207], ["Be", 0.1891, 0.2728, 0.3944], ["Be", 0.5337, 0.7247, 0.3064], ["O", 0.2074, 0.3492, 0.3354], ["Be", 0.8702, 0.6416, 0.7791], ["O", 0.9995, 0.9786, 0.4758], ["O", 0.0437, 0.4652, 0.47], ["O", 0.2935, 0.4021, 0.5973], ["O", 0.4042, 0.4979, 0.7039], ["O", 0.8691, 0.4036, 0.2772], ["O", 0.3756, 0.1685, 0.3247], ["O", 0.8759, 0.3918, 0.5538], ["O", 0.6297, 0.4486, 0.3563], ["Si", 0.514, 0.8338, 0.6174], ["O", 0.2225, 0.9473, 0.8544], ["Be", 0.9086, 0.1841, 0.6763], ["Be", 0.3607, 0.0019, 0.8068], ["Be", 0.3446, 0.4651, 0.3075], ["Be", 0.3136, 0.5531, 0.5802], ["Be", 0.3959, 0.0379, 0.3225], ["O", 0.3569, 0.7325, 0.7434], ["Si", 0.3436, 0.5116, 0.4555], ["O", 0.6627, 0.4985, 0.5239], ["O", 0.6347, 0.6804, 0.3398], ["Be", 0.1164, 0.3916, 0.8273], ["O", 0.419, 0.7257, 0.8561], ["Be", 0.6507, 0.4972, 0.59], ["Be", 0.9059, 0.4707, 0.4885], ["O", 0.3015, 0.6075, 0.416], ["O", 0.3708, 0.9337, 0.3743], ["Be", 0.6362, 0.3857, 0.4781], ["O", 0.4505, 0.1695, 0.8262], ["Be", 0.6155, 0.0781, 0.8119], ["O", 0.2694, 0.0172, 0.4585], ["Be", 0.0806, 0.2398, 0.2974], ["O", 0.0118, 0.7026, 0.8202], ["O", 0.8939, 0.4564, 0.8707], ["O", 0.1805, 0.5802, 0.5726], ["Be", 0.753, 0.778, 0.385], ["O", 0.41, 0.6661, 0.6298], ["Be", 0.8216, 0.0977, 0.3757], ["O", 0.3168, 0.9652, 0.7419], ["Be", 0.4974, 0.2777, 0.6705], ["O", 0.1208, 0.5347, 0.8034], ["Be", 0.1267, 0.0027, 0.4298], ["Be", 0.6194, 0.5437, 0.3012], ["O", 0.1849, 0.5289, 0.6912], ["Be", 0.0692, 0.1372, 0.7437], ["Be", 0.0359, 0.9616, 0.5436], ["O", 0.9516, 0.2658, 0.8293], ["O", 0.3716, 0.619, 0.3072], ["O", 0.7341, 0.557, 0.2547], ["Be", 0.8492, 0.3, 0.8599], ["Be", 0.9115, 0.6265, 0.6724], ["O", 0.8652, 0.7811, 0.757], ["O", 0.6032, 0.8636, 0.2768], ["O", 0.2184, 0.7508, 0.4777], ["O", 0.5077, 0.9367, 0.6667], ["Be", 0.7969, 0.602, 0.486], ["Be", 0.8975, 0.5368, 0.5835], ["Be", 0.7509, 0.9862, 0.7635], ["O", 0.4362, 0.3981, 0.8038], ["Be", 0.3199, 0.7215, 0.5243], ["O", 0.5124, 0.2588, 0.4554], ["Be", 0.5738, 0.2271, 0.8673], ["O", 0.8975, 0.6145, 0.3412], ["Be", 0.109, 0.3647, 0.7044], ["O", 0.8039, 0.9347, 0.3973], ["O", 0.0631, 0.2405, 0.6505], ["Be", 0.1594, 0.8675, 0.6352], ["Be", 0.6391, 0.101, 0.6779], ["Be", 0.8821, 0.214, 0.7683], ["O", 0.2275, 0.7779, 0.6532], ["O", 0.8762, 0.544, 0.7299], ["O", 0.6549, 0.0544, 0.3585], ["O", 0.527, 0.4039, 0.6299], ["O", 0.4722, 0.0177, 0.2726], ["O", 0.1151, 0.1189, 0.2782], ["Be", 0.2195, 0.1308, 0.3273], ["Be", 0.7847, 0.2323, 0.5832], ["O", 0.4059, 0.1143, 0.5533], ["O", 0.2532, 0.0297, 0.6453], ["O", 0.7839, 0.1571, 0.64], ["Be", 0.5992, 0.5604, 0.3947], ["O", 0.6262, 0.3687, 0.8999], ["Be", 0.1028, 0.762, 0.5186], ["Be", 0.9286, 0.4543, 0.7012], ["O", 0.1689, 0.3023, 0.753], ["O", 0.5457, 0.5978, 0.8645], ["Be", 0.2038, 0.6073, 0.7508], ["Si", 0.0649, 0.7285, 0.3465], ["O", 0.0308, 0.304, 0.2409], ["O", 0.2032, 0.3513, 0.452], ["O", 0.7475, 0.9628, 0.509], ["O", 0.1316, 0.8865, 0.5585], ["O", 0.151, 0.1259, 0.5654], ["O", 0.573, 0.197, 0.6552], ["Be", 0.0496, 0.4441, 0.5444], ["Si", 0.4281, 0.1085, 0.4835], ["Be", 0.5208, 0.9995, 0.3992], ["Be", 0.1517, 0.6182, 0.6387], ["O", 0.6892, 0.1905, 0.8599], ["Be", 0.0185, 0.5701, 0.8334], ["Be", 0.1606, 0.6077, 0.4368], ["H", 0.2045, 0.8133, 0.2669], ["H", 0.6919, 0.5152, 0.218], ["H", 0.0792, 0.3858, 0.2161], ["H", 0.1183, 0.0941, 0.2387], ["H", 0.2484, 0.0286, 0.8781], ["H", 0.5633, 0.404, 0.9074], ["H", 0.3445, 0.6273, 0.8638], ["H", 0.9623, 0.9649, 0.8832]]}, "definitions": "The barrier for holes is the channel's valence edge less the insulator's, and that for electrons is the insulator's conduction edge less the channel's. By our own rule, the glass's valence edge passes over one filled level for every 20 anions, which in oxides usually puts it 0.2 to 0.7 eV under the highest, and with nitrogen can put it further. Its conduction edge passes over up to as many empty levels that are spread over fewer than ten atoms.", "run_times": ["r²SCAN and HSE06 on the channel in our DFT code, 2 runs (3 to 12 atoms): 22 to 28 s each on 16 vCPUs (AMD EPYC, Intel Xeon).", "melt, quench and vibrations of the glass with PET-MAD, 6 runs (145 atoms): 2,583 to 5,007 s each on 4 vCPUs (AMD EPYC).", "r²SCAN relaxation of the glass in our DFT code, 6 runs (145 atoms): 66 to 202 s each on 16 vCPUs (AMD EPYC).", "levels of the glass in our DFT code, once with HSE06 and twice with dielectric-dependent PBE0, 6 runs (145 atoms): 202 to 421 s each on 16 vCPUs (AMD EPYC, Intel Xeon).", "melt and quench of the film with PET-MAD, 16 runs (172 atoms): 2,074 to 4,682 s each on 4 vCPUs (AMD EPYC).", "relaxation of the sheet on the film with PET-MAD and D3, 16 runs (208 atoms): 339 to 946 s each on 4 vCPUs (AMD EPYC).", "r²SCAN+rVV10 relaxation of the stack in our DFT code, 16 runs (208 atoms): 47 to 109 s each on 16 vCPUs (AMD EPYC, Intel Xeon)."]}